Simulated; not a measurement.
{"formula": "TaNb2Rh", "space_group": "Ama2", "property": "plasma frequency and Fermi velocity", "method": {"name": "r²SCAN", "program": "The DFT code and BoltzTraP2 26.3.1", "known_error": "In our tests on 28 metals, its plasma frequencies missed the measured ones by 13% in the median and were mostly too high, most of all in the magnets Fe and FeSn, at 1.7 and 2.6 times the measured."}, "notes": ["BoltzTraP2 interpolated the bands from 250 irreducible k-points. The sums over the Fermi surface are at 300 K, without spin–orbit coupling. The plasma frequency is Drude's, unscreened. All electrons are taken to have one mean free path λ, which isn't calculated. Correlations that make electrons heavier are left out."], "values": {"plasma_frequency_eV": 3.71, "rms_fermi_velocity_1e5_m_per_s": 4.37, "resistivity_times_mean_free_path_1e-16_ohm_m2": 16.2, "lowest_plasma_frequency_eV": 3.7, "highest_plasma_frequency_eV": 3.72, "resistivity_times_mean_free_path_along_best_axis_1e-16_ohm_m2": 15.8, "resistivity_times_mean_free_path_along_worst_axis_1e-16_ohm_m2": 17.1}, "structure": {"cell": {"a": 5.124, "b": 7.293, "c": 7.291}, "sites": [["Ta", "4b", 0.25, 0.1245, 0], ["Nb", "4a", 0, 0, 0.3745], ["Nb", "4b", 0.25, 0.375, 0.2504], ["Rh", "4b", 0.25, 0.252, 0.6249]], "relaxed_in": "r²SCAN", "starting_structure": "a calculated one from the Open Quantum Materials Database"}, "ground_state": {"method": "r²SCAN", "program": "dft", "energy_above_hull_meV_per_atom": 0, "magnetic_order": "none"}, "notes_on_the_results": {"notes": ["The plasma frequency is 3.72 eV along a, 3.71 along c and 3.70 along b, with a root mean square of 3.71. On their own k-mesh, these sums have 0.47 states per eV and atom at the Fermi level.", "The resistivity times λ is 15.8 × 10⁻¹⁶ Ω m² along c, 15.9 along b and 17.1 along a, with a harmonic mean of 16.2."]}, "run_times": {"this_property": ["r²SCAN single point with band energies (8 atoms, 320 k-points, bands at 111 k-points): 27 s on 4 vCPUs (AMD EPYC).", "r²SCAN single point with band energies, 2 runs (8 atoms, 320 k-points): 12 s (bands at 250 k-points) and 22 s (bands at 320 k-points) on 16 vCPUs (AMD EPYC).", "BoltzTraP2, band interpolation and Boltzmann transport, 2 runs (8 atoms, 8 bands): 5 s (111 irreducible k-points) and 6 s (250 irreducible k-points) on 4 vCPUs (AMD EPYC).", "Together these used 12 vCPU-minutes."]}}